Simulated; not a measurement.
{"formula": "Y6SbS5", "space_group": "C2/m", "property": "optical response and colour of a metal", "method": {"name": "r²SCAN", "program": "dft", "known_error": "In our tests on 21 metals, its reflectance near 633 nm missed the measured one by 4 percentage points in the median, but by 19 to 28 in copper, TiN and AuAl₂, and in an earlier test by 38 in VN."}, "notes": ["The spectrum is that of independent particles, without local fields or spin–orbit coupling. The free electrons' damping isn't calculated, but taken as 0.1 eV. The transitions between bands are smeared by 0.1 eV, and their lifetimes, which would smooth peaks and dips, are left out.", "A reflectance is a flat surface's at normal incidence, and the colour is that of its mirror reflection in daylight. They and ε are means over polarisations. The film is free-standing and has that mean ε, and the sunlight is AM1.5G. The sphere is far smaller than the wavelength, and a value for a range is a mean over photon energy. The dip is the lowest clear local minimum from 390 to 750 nm, and its place is only rough.", "The lowest plasmon is taken as the first energy at which ε₁ rises through zero with an ε₂ under 2, or under 5 if that zero is sharp. The strongest peak of energy loss can lie far higher."], "values": {"unscreened_plasma_energy_of_free_electrons_eV": 3.94, "least_unscreened_plasma_energy_over_polarisations_eV": 3.55, "polarisation_of_plasmon_and_onset": "in the direction in which the crystal conducts best", "lowest_plasmon_eV": 2.32, "interband_onset_eV": null, "width_of_clear_window_above_plasmon_eV": 0.0, "reflectance_percent": {"450 nm": 16, "550 nm": 30, "633 nm": 61, "650 nm": 65}, "permittivity_at_633_nm": {"ε1": -3.8, "ε2": 2.9}, "dip_in_reflectance": {"wavelength_nm": 490, "reflectance_percent": 13}, "interband_ε2": {"0.5 eV": 55, "0.75 eV": 41, "1 eV": 18, "1.25 eV": 8.4, "1.5 eV": 4.9, "2 eV": 2.6, "3 eV": 3.9, "5 eV": 4.8}, "plasmonic_quality_−ε1/ε2_at_633_nm": 1.3, "colour_CIELAB": {"L*": 65, "a*": 26, "b*": 30, "C*": 40}, "sunlight_absorbed_by_an_opaque_piece_percent": 40, "daylight_through_a_10_nm_film_percent": 76, "width_of_hyperbolic_range_eV": 0.0, "absorption_of_a_small_sphere_in_water_um2_per_um3": {"400 to 700 nm": 36, "700 to 1350 nm": 8.2}, "mean_interband_ε2_from_800_to_2500_nm": 23}, "structure": {"cell": {"a": 6.913, "b": 11.978, "c": 6.942, "beta": 109.51}, "sites": [["Y", "4i", 0.2605, 0, 0.737], ["Y", "8j", 0.2371, 0.3262, 0.7341], ["Sb", "2a", 0, 0, 0], ["S", "2d", 0, 0.5, 0.5], ["S", "4g", 0, 0.3325, 0], ["S", "4h", 0, 0.1609, 0.5]], "relaxed_in": "r²SCAN", "starting_structure": "a calculated one from the Alexandria database"}, "ground_state": {"method": "r²SCAN", "program": "dft", "energy_above_hull_meV_per_atom": 37, "magnetic_order": "none"}, "notes_on_the_results": {"notes": ["The free electrons' plasma energy is 3.94 eV (4.1 perpendicular to the bc plane, 4.1 along b and 3.5 along c). The plasmon is given for light polarised in the direction in which the crystal conducts best. With the transitions between bands, the lowest plasmon lies at 2.32 eV, where that polarisation's ε₁ rises through zero and ε₂, with the free electrons' part, is 2.0. With such a loss a zero counts only if its width is under a fifth of its energy, and this one's width is 0.43 eV.", "Up to 8 eV, the mean ε₂ of the transitions between bands has a local peak of 5.1 at 3.5 eV. For light polarised in the direction in which the crystal conducts best, the ε₂ of the transitions between bands is already over 1 at 0.3 eV, the lowest energy that is looked at, so no onset is given. It is over 1 at the plasmon, so no clear window, in which it would stay under 1, opens there.", "At 633 nm, depending on the polarisation, the reflectance runs from 58 to 63%, a contrast of 5 points.", "Between 0.5 and 5 eV, a small sphere of it in water absorbs with its most prominent peak at 2.01 eV, where its cross-section for each volume is 78 μm² per μm³ and ε is −3.0 + 2.3i for the polarisation that absorbs most. The sphere's plasmon needs ε₁ near −3.5 and a small ε₂.", "From 7.93 eV to 8 eV, the highest that is looked at, ε₁ is negative for one polarisation and positive for another. But to count as hyperbolic it has to be larger in size than ε₂ in both, and no such range is 0.05 eV wide. Within that stretch it comes nearest at 7.99 eV, where ε is −0.05 + 6.2i perpendicular to the ab plane and 0.27 + 5.9i along a."]}, "run_times": {"this_property": ["r²SCAN single point with independent-particle optics (12 atoms, 240 k-points, 120-point k-mesh for the optics, 165 bands, k·p interpolation between the k-points): 78 s on 16 vCPUs (AMD EPYC)."]}}